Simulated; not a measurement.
{"material": "amorphous Al₀.₉Ta₀.₁O₁.₁₆N₀.₂₉ on monolayer WS₂", "family": "amorphous insulators on monolayer channels", "design": {"channel": "WS2", "host": "Al", "guest": "Ta", "share": 0.1, "nitrogen": 0.2}, "what": "one periodic stack of amorphous Al₀.₉Ta₀.₁O₁.₁₆N₀.₂₉ and monolayer WS₂, with two interfaces", "formula": "Al51Ta6W12H8N17O70S24", "method": "A stack is periodic, with one perfect trigonal prismatic sheet of 12 formula units between the two faces of a film of the insulator. The film was melted and quenched alone by the learned potential PET-MAD, with every mass set to 25 u, and four hydrogens on each face, which extra anions balance (two H₂O in an oxide). Restraints kept it within 21 Å, the anions apart, and each hydrogen on an anion near its face. That potential, with D3's dispersion, laid the sheet on the film and set the stack's height. Then r²SCAN+rVV10 relaxed its atoms for up to about eight steps at Γ, and r²SCAN at one other k-point lined up the sheet and the film's middle by the potentials at their atoms. The insulator's edges are medians over 6 cells of the glass alone, which PET-MAD quenched and r²SCAN relaxed. They are from PBE0 with 1/ε∞ of exact exchange, in one snapshot of PET-MAD's zero-point and 300 K vibrations. The sheet is cut from the 2H crystal, as r²SCAN+rVV10 relaxes that. Its edges are the free sheet's in HSE06, each moved as spin–orbit coupling moves r²SCAN's. The code is our DFT code, but for the crystal, the spin–orbit shifts and the glass's ε∞, which are VASP's.", "check_against_measurements": {"summary": "This method failed its check, against 20 barriers for holes by photoemission on MoS₂ and WS₂ of one or more layers. A change of insulator was 1.31 eV off (root mean square), where 0.5 was allowed and predicting no change gives 1.28. The values were 1.0 eV off, and the worst, one each of TiO₂ and ZnO, 2.5 eV. Three changes of channel on silica were 0.95 eV off, against 0.57. Six conduction edges by internal photoemission were from 0.4 eV too low to 1.4 eV too high. These figures are from before hydrogen was tethered to the anions in the melt. The channel's gap, which the barrier for electrons subtracts, is unchecked, as are the density, the permittivity and the bonds.", "properties": {}}, "caveats": ["The barriers rest on the dipoles of the film's faces, which the potential and the assumed amount of hydrogen set, and the standard errors leave that out. The potential feels no long-range field, and nothing keeps a film unpolarised. So a stack's barriers are for the film's middle, between faces whose own can differ by 2 eV. An insulator that is grown on a sheet may meet it quite differently, and its screening of the sheet's gap isn't included.", "A stack has a gap if r²SCAN gives it over 0.3 eV at its one k-point. The others are averaged in, and the mean is unsound if they are the majority.", "By our own rule, a cell is partly crystallised if its cations' strongest Bragg peak is over half a perfect crystal's. Glassy ones have 0.15 to 0.4 of it, and some lie between.", "The hybrid's gaps of these glasses can miss those of real films by about 2 eV either way. Silica's is 9.9 eV against a measured 8.9 (Afanas'ev and Stesmans, 2000).", "The quick quench leaves defects in some films, such as molecules of water, or silicon with under four anions."], "against_photoemission": "This very pair wasn't compared. In the check's Al₂O₃ on monolayer WS₂, the barrier for holes is 0.32 eV above one group's measured value. Nitrogen moves the valence edge, and this design may miss by another amount.", "this_stack": {"electron_barrier_ev": 1.878, "hole_barrier_ev": 1.884, "r2scan_gap_at_one_k_point_ev": 1.727}, "mean_of_all_stacks": {"electron_barrier_ev": 1.602, "hole_barrier_ev": 2.16, "percent_with_a_gap": 100.0}, "partly_crystallised": false, "strongest_bragg_peak_of_the_cations": 0.247, "closest_pair_across_without_hydrogen": {"atoms": "S–Al", "angstrom": 3.0}, "hydrogens_on_no_anion": 0, "oxygens_with_two_or_more_hydrogens": 0, "quench_ps": 14.7, "structure_from_learned_potential": {"lattice_angstrom": [[10.97, 0.0, 0.0], [-5.485, 9.5, 0.0], [0.0, 0.0, 25.574]], "sites_fractional": [["W", 0.1629, 0.6662, 0.0552], ["S", 0.8288, 0.3319, 0.9942], ["S", 0.8293, 0.333, 0.1165], ["W", 0.3293, 0.9992, 0.0555], ["S", 0.9963, 0.6648, 0.9937], ["S", 0.996, 0.6659, 0.116], ["W", 0.1628, 0.1653, 0.0553], ["S", 0.8292, 0.8322, 0.9937], ["S", 0.8296, 0.8327, 0.116], ["W", 0.3299, 0.4984, 0.0559], ["S", 0.9966, 0.1661, 0.9941], ["S", 0.9959, 0.1666, 0.1156], ["W", 0.4963, 0.8325, 0.0554], ["S", 0.1635, 0.4979, 0.9952], ["S", 0.1626, 0.5001, 0.116], ["W", 0.4959, 0.3315, 0.0553], ["S", 0.1629, 0.999, 0.994], ["S", 0.1613, 0.9981, 0.1162], ["W", 0.6627, 0.6656, 0.0551], ["S", 0.329, 0.332, 0.9945], ["S", 0.3292, 0.3309, 0.1166], ["W", 0.8291, 0.9987, 0.0549], ["S", 0.4953, 0.6653, 0.9944], ["S", 0.4964, 0.6658, 0.1164], ["W", 0.6624, 0.1657, 0.0553], ["S", 0.3302, 0.833, 0.9945], ["S", 0.3291, 0.8323, 0.1165], ["W", 0.829, 0.4986, 0.055], ["S", 0.4956, 0.1651, 0.994], ["S", 0.4957, 0.1656, 0.1166], ["W", 0.9956, 0.8319, 0.0547], ["S", 0.6622, 0.4986, 0.9939], ["S", 0.6624, 0.499, 0.1162], ["W", 0.9951, 0.3324, 0.0552], ["S", 0.6624, 0.9991, 0.994], ["S", 0.6633, 0.9995, 0.1163], ["Al", 0.328, 0.8965, 0.3685], ["N", 0.0513, 0.1418, 0.3429], ["O", 0.2014, 0.9146, 0.4115], ["O", 0.8442, 0.189, 0.5869], ["Al", 0.6552, 0.9705, 0.3583], ["O", 0.9287, 0.6947, 0.4039], ["Al", 0.3728, 0.6502, 0.3808], ["Al", 0.3637, 0.3591, 0.7802], ["Al", 0.9315, 0.0026, 0.2912], ["O", 0.183, 0.2124, 0.7874], ["Al", 0.8139, 0.2637, 0.8274], ["Al", 0.6178, 0.7792, 0.5231], ["Al", 0.761, 0.911, 0.7226], ["Al", 0.2832, 0.6079, 0.832], ["Al", 0.7534, 0.5248, 0.789], ["N", 0.033, 0.9052, 0.307], ["O", 0.1581, 0.4181, 0.7356], ["O", 0.885, 0.2836, 0.6959], ["O", 0.274, 0.8594, 0.3046], ["Al", 0.8138, 0.8538, 0.6262], ["O", 0.8715, 0.4184, 0.5022], ["Al", 0.0683, 0.0879, 0.5484], ["N", 0.1557, 0.6666, 0.7959], ["O", 0.5179, 0.8542, 0.4948], ["O", 0.6237, 0.4761, 0.6342], ["Ta", 0.7701, 0.5665, 0.3698], ["O", 0.1781, 0.893, 0.6051], ["Al", 0.2507, 0.9679, 0.668], ["Al", 0.0107, 0.591, 0.5087], ["Ta", 0.1109, 0.0101, 0.3685], ["O", 0.6796, 0.6342, 0.3273], ["Al", 0.9993, 0.7768, 0.5797], ["N", 0.4718, 0.7572, 0.8554], ["O", 0.7125, 0.6653, 0.8041], ["O", 0.0871, 0.3839, 0.5344], ["O", 0.1591, 0.5926, 0.4793], ["Al", 0.8621, 0.7567, 0.457], ["Al", 0.1947, 0.9376, 0.2723], ["O", 0.6394, 0.1049, 0.8313], ["N", 0.7983, 0.0723, 0.4077], ["O", 0.4858, 0.1861, 0.7321], ["O", 0.9024, 0.6596, 0.742], ["O", 0.1656, 0.4255, 0.8475], ["N", 0.497, 0.6577, 0.2518], ["Al", 0.3274, 0.4866, 0.2734], ["O", 0.9548, 0.7238, 0.5081], ["Al", 0.0717, 0.6744, 0.7333], ["Al", 0.5685, 0.691, 0.8089], ["Al", 0.0528, 0.4154, 0.686], ["N", 0.2796, 0.0999, 0.2371], ["O", 0.295, 0.3669, 0.5106], ["Ta", 0.7647, 0.1437, 0.6522], ["O", 0.9399, 0.4047, 0.8688], ["O", 0.1661, 0.2129, 0.5997], ["O", 0.3962, 0.1923, 0.636], ["Al", 0.1919, 0.4423, 0.4744], ["O", 0.1013, 0.9098, 0.8018], ["Al", 0.5277, 0.2031, 0.5913], ["Al", 0.5465, 0.4783, 0.5737], ["N", 0.7491, 0.9414, 0.3017], ["O", 0.071, 0.346, 0.4255], ["N", 0.3272, 0.7083, 0.5814], ["O", 0.0746, 0.5847, 0.6776], ["Al", 0.5272, 0.339, 0.687], ["Al", 0.454, 0.8662, 0.7017], ["O", 0.0332, 0.6248, 0.5764], ["O", 0.17, 0.0652, 0.695], ["Al", 0.0336, 0.5938, 0.8534], ["Al", 0.326, 0.7437, 0.4804], ["O", 0.636, 0.9777, 0.6952], ["Al", 0.7512, 0.6128, 0.681], ["O", 0.3754, 0.3542, 0.2736], ["Ta", 0.493, 0.1997, 0.3924], ["Al", 0.0946, 0.3108, 0.7946], ["N", 0.3995, 0.5465, 0.7869], ["O", 0.2887, 0.5329, 0.3326], ["O", 0.4726, 0.3278, 0.8211], ["Al", 0.8704, 0.0083, 0.4566], ["O", 0.3278, 0.7681, 0.4098], ["O", 0.7687, 0.8439, 0.4862], ["Al", 0.4535, 0.6769, 0.6159], ["O", 0.2119, 0.0898, 0.5087], ["O", 0.8387, 0.5058, 0.3145], ["Al", 0.6936, 0.3246, 0.4811], ["O", 0.7243, 0.3516, 0.8054], ["Al", 0.3469, 0.5222, 0.7182], ["Al", 0.3752, 0.2567, 0.4966], ["O", 0.1894, 0.6545, 0.8921], ["Al", 0.2216, 0.3869, 0.5756], ["O", 0.1931, 0.851, 0.7212], ["Al", 0.4042, 0.2159, 0.287], ["N", 0.4503, 0.109, 0.461], ["Ta", 0.9541, 0.2257, 0.3735], ["O", 0.3642, 0.027, 0.8285], ["O", 0.4869, 0.0401, 0.5634], ["Al", 0.0981, 0.0388, 0.7602], ["N", 0.5463, 0.3275, 0.5363], ["O", 0.3737, 0.5698, 0.4429], ["O", 0.6354, 0.7938, 0.5923], ["O", 0.1494, 0.4398, 0.6294], ["O", 0.015, 0.0882, 0.2306], ["O", 0.6497, 0.8625, 0.7795], ["O", 0.402, 0.4956, 0.6016], ["O", 0.8549, 0.0123, 0.6619], ["Al", 0.7464, 0.329, 0.327], ["O", 0.6615, 0.47, 0.7276], ["N", 0.3709, 0.3668, 0.7046], ["O", 0.4128, 0.6862, 0.6839], ["O", 0.7147, 0.1724, 0.4958], ["O", 0.9767, 0.9428, 0.43], ["O", 0.9589, 0.1278, 0.5071], ["O", 0.5214, 0.0294, 0.3698], ["O", 0.5431, 0.7795, 0.3618], ["O", 0.9547, 0.9228, 0.575], ["O", 0.9123, 0.9324, 0.7601], ["O", 0.5705, 0.2527, 0.3098], ["Al", 0.551, 0.9219, 0.8147], ["O", 0.3886, 0.9299, 0.6534], ["Al", 0.2112, 0.2248, 0.2324], ["O", 0.562, 0.5963, 0.521], ["O", 0.9163, 0.2101, 0.7965], ["Al", 0.9001, 0.2611, 0.5239], ["Ta", 0.5167, 0.1897, 0.8023], ["Al", 0.2587, 0.2235, 0.6586], ["Al", 0.5061, 0.5205, 0.4565], ["Al", 0.3327, 0.8797, 0.5834], ["Al", 0.9124, 0.7851, 0.7963], ["O", 0.6489, 0.2246, 0.64], ["N", 0.1978, 0.3818, 0.2235], ["Al", 0.2583, 0.9781, 0.4742], ["Al", 0.1538, 0.601, 0.6118], ["O", 0.42, 0.8873, 0.7669], ["O", 0.8706, 0.7182, 0.6302], ["Al", 0.5436, 0.0315, 0.4996], ["O", 0.857, 0.2635, 0.3216], ["N", 0.6919, 0.3597, 0.4028], ["O", 0.6828, 0.6076, 0.4347], ["O", 0.71, 0.7508, 0.6876], ["Al", 0.2488, 0.8718, 0.7911], ["N", 0.8977, 0.6397, 0.8444], ["O", 0.4417, 0.3428, 0.435], ["O", 0.273, 0.8559, 0.5117], ["Al", 0.6299, 0.7537, 0.3065], ["N", 0.3191, 0.1352, 0.3532], ["H", 0.5417, 0.6314, 0.2221], ["H", 0.9646, 0.1251, 0.2115], ["H", 0.114, 0.389, 0.2107], ["H", 0.4717, 0.7261, 0.2347], ["H", 0.8395, 0.6298, 0.8769], ["H", 0.0363, 0.4002, 0.8675], ["H", 0.1867, 0.6115, 0.9253], ["H", 0.4778, 0.7656, 0.895]]}, "structure_after_r2scan": {"lattice_angstrom": [[10.97, 0.0, 0.0], [-5.485, 9.5, 0.0], [0.0, 0.0, 25.574]], "sites_fractional": [["W", 0.1211, 0.6346, 0.0565], ["S", 0.786, 0.3002, 0.9947], ["S", 0.7872, 0.3009, 0.1177], ["W", 0.2876, 0.9684, 0.0573], ["S", 0.9546, 0.634, 0.9948], ["S", 0.9539, 0.634, 0.1176], ["W", 0.1206, 0.1336, 0.0566], ["S", 0.7868, 0.8, 0.9947], ["S", 0.7873, 0.8006, 0.1177], ["W", 0.2868, 0.4663, 0.057], ["S", 0.954, 0.1338, 0.9948], ["S", 0.9526, 0.1347, 0.1168], ["W", 0.454, 0.8008, 0.0571], ["S", 0.1214, 0.4669, 0.9956], ["S", 0.1198, 0.4674, 0.1176], ["W", 0.4541, 0.3, 0.0567], ["S", 0.1214, 0.9677, 0.9951], ["S", 0.1193, 0.9664, 0.1181], ["W", 0.6204, 0.6336, 0.0564], ["S", 0.2874, 0.3002, 0.9953], ["S", 0.2874, 0.2995, 0.1182], ["W", 0.7867, 0.9667, 0.056], ["S", 0.4529, 0.6335, 0.9955], ["S", 0.4535, 0.633, 0.118], ["W", 0.6203, 0.1338, 0.0564], ["S", 0.2891, 0.8035, 0.9962], ["S", 0.287, 0.8008, 0.1186], ["W", 0.7873, 0.4673, 0.0562], ["S", 0.4535, 0.1337, 0.9952], ["S", 0.4549, 0.1344, 0.1184], ["W", 0.9539, 0.8007, 0.0562], ["S", 0.6202, 0.4669, 0.995], ["S", 0.6212, 0.4674, 0.1179], ["W", 0.9532, 0.3011, 0.0559], ["S", 0.6197, 0.9666, 0.995], ["S", 0.6213, 0.9676, 0.118], ["Al", 0.3388, 0.9009, 0.3674], ["N", 0.0579, 0.1493, 0.3425], ["O", 0.2174, 0.9287, 0.4094], ["O", 0.8542, 0.1988, 0.5868], ["Al", 0.6659, 0.9796, 0.3577], ["O", 0.9416, 0.7056, 0.4024], ["Al", 0.3835, 0.6576, 0.3816], ["Al", 0.3729, 0.3649, 0.78], ["Al", 0.9409, 0.0102, 0.291], ["O", 0.192, 0.2178, 0.7873], ["Al", 0.8213, 0.2676, 0.8273], ["Al", 0.6307, 0.7884, 0.5224], ["Al", 0.7714, 0.9178, 0.7224], ["Al", 0.2937, 0.6114, 0.8307], ["Al", 0.7648, 0.5314, 0.7885], ["N", 0.0455, 0.9159, 0.3063], ["O", 0.1678, 0.4234, 0.7353], ["O", 0.8954, 0.2905, 0.6961], ["O", 0.2855, 0.8703, 0.3033], ["Al", 0.8246, 0.8604, 0.6259], ["O", 0.8813, 0.4272, 0.501], ["Al", 0.0793, 0.0951, 0.5479], ["N", 0.1667, 0.6726, 0.7954], ["O", 0.5297, 0.8628, 0.4944], ["O", 0.6336, 0.4817, 0.6343], ["Ta", 0.782, 0.5785, 0.3684], ["O", 0.1894, 0.9005, 0.6045], ["Al", 0.2634, 0.9765, 0.6674], ["Al", 0.0209, 0.5992, 0.5078], ["Ta", 0.1244, 0.0227, 0.367], ["O", 0.6885, 0.6434, 0.3261], ["Al", 0.0106, 0.785, 0.5792], ["N", 0.4812, 0.7623, 0.855], ["O", 0.7229, 0.6711, 0.8042], ["O", 0.0975, 0.3918, 0.5347], ["O", 0.1691, 0.5999, 0.4789], ["Al", 0.875, 0.7674, 0.4557], ["Al", 0.2071, 0.9497, 0.2709], ["O", 0.6487, 0.1104, 0.832], ["N", 0.8098, 0.0829, 0.4065], ["O", 0.4944, 0.1915, 0.7327], ["O", 0.9136, 0.6671, 0.7412], ["O", 0.1767, 0.4306, 0.8469], ["N", 0.499, 0.6683, 0.2523], ["Al", 0.3325, 0.4942, 0.2742], ["O", 0.9662, 0.733, 0.5071], ["Al", 0.0833, 0.6822, 0.7324], ["Al", 0.5789, 0.6968, 0.8084], ["Al", 0.0634, 0.4221, 0.6856], ["N", 0.2894, 0.1121, 0.2356], ["O", 0.3058, 0.3746, 0.5103], ["Ta", 0.7754, 0.1512, 0.652], ["O", 0.9458, 0.4075, 0.87], ["O", 0.1773, 0.2197, 0.5992], ["O", 0.405, 0.1961, 0.6362], ["Al", 0.2025, 0.45, 0.4748], ["O", 0.1118, 0.9155, 0.8012], ["Al", 0.5393, 0.2111, 0.5917], ["Al", 0.559, 0.4871, 0.5735], ["N", 0.7582, 0.9495, 0.3009], ["O", 0.0816, 0.3512, 0.4261], ["N", 0.3375, 0.7153, 0.5799], ["O", 0.0848, 0.5913, 0.6768], ["Al", 0.5377, 0.3455, 0.6872], ["Al", 0.4646, 0.8731, 0.7014], ["O", 0.0438, 0.6325, 0.5754], ["O", 0.1793, 0.0707, 0.6948], ["Al", 0.0446, 0.5982, 0.8525], ["Al", 0.3368, 0.7504, 0.481], ["O", 0.6472, 0.9849, 0.6953], ["Al", 0.7625, 0.6193, 0.6806], ["O", 0.3877, 0.3677, 0.2702], ["Ta", 0.5023, 0.2088, 0.3916], ["Al", 0.1035, 0.3164, 0.7945], ["N", 0.4101, 0.5527, 0.7862], ["O", 0.2964, 0.5367, 0.3347], ["O", 0.481, 0.3333, 0.8215], ["Al", 0.8822, 0.0184, 0.4556], ["O", 0.337, 0.7749, 0.41], ["O", 0.78, 0.8528, 0.4845], ["Al", 0.464, 0.6847, 0.6151], ["O", 0.2224, 0.098, 0.5075], ["O", 0.8488, 0.5145, 0.3138], ["Al", 0.7022, 0.3321, 0.4809], ["O", 0.7341, 0.3574, 0.805], ["Al", 0.3573, 0.5279, 0.7175], ["Al", 0.3872, 0.2645, 0.4965], ["O", 0.1966, 0.6543, 0.8927], ["Al", 0.2335, 0.3942, 0.5754], ["O", 0.2062, 0.8588, 0.7207], ["Al", 0.4152, 0.2294, 0.2853], ["N", 0.4629, 0.1201, 0.4608], ["Ta", 0.9647, 0.2379, 0.3727], ["O", 0.3737, 0.0327, 0.8292], ["O", 0.4985, 0.0487, 0.5631], ["Al", 0.1077, 0.0448, 0.76], ["N", 0.5586, 0.3359, 0.5364], ["O", 0.3861, 0.5792, 0.4438], ["O", 0.6468, 0.8023, 0.5919], ["O", 0.1621, 0.4478, 0.6293], ["O", 0.0233, 0.0966, 0.2304], ["O", 0.6597, 0.8686, 0.7794], ["O", 0.4142, 0.5042, 0.6008], ["O", 0.8663, 0.0197, 0.6615], ["Al", 0.7547, 0.3378, 0.3268], ["O", 0.673, 0.4767, 0.7273], ["N", 0.3814, 0.3726, 0.7045], ["O", 0.4237, 0.6933, 0.6834], ["O", 0.7252, 0.1807, 0.4956], ["O", 0.9896, 0.9539, 0.429], ["O", 0.969, 0.1352, 0.5071], ["O", 0.5295, 0.0361, 0.369], ["O", 0.5519, 0.7882, 0.3612], ["O", 0.9653, 0.9302, 0.5745], ["O", 0.9222, 0.9386, 0.7601], ["O", 0.5796, 0.2613, 0.3086], ["Al", 0.561, 0.9278, 0.8148], ["O", 0.3999, 0.9364, 0.6528], ["Al", 0.2184, 0.2351, 0.232], ["O", 0.5765, 0.6053, 0.5206], ["O", 0.925, 0.2157, 0.7967], ["Al", 0.9106, 0.2692, 0.5234], ["Ta", 0.5256, 0.1959, 0.8028], ["Al", 0.2683, 0.2293, 0.6587], ["Al", 0.5188, 0.5293, 0.4565], ["Al", 0.3442, 0.8876, 0.5828], ["Al", 0.9225, 0.7912, 0.7961], ["O", 0.6587, 0.2323, 0.6413], ["N", 0.1964, 0.3891, 0.2262], ["Al", 0.2707, 0.9873, 0.473], ["Al", 0.1637, 0.6072, 0.6107], ["O", 0.4315, 0.8954, 0.7667], ["O", 0.8802, 0.7239, 0.6291], ["Al", 0.5539, 0.0395, 0.4991], ["O", 0.865, 0.2716, 0.3205], ["N", 0.702, 0.3684, 0.4013], ["O", 0.695, 0.6164, 0.4336], ["O", 0.7221, 0.7581, 0.6872], ["Al", 0.2599, 0.8789, 0.7908], ["N", 0.9091, 0.6447, 0.8437], ["O", 0.4537, 0.3516, 0.435], ["O", 0.2863, 0.8661, 0.5107], ["Al", 0.6377, 0.7623, 0.3056], ["N", 0.3306, 0.1521, 0.3514], ["H", 0.5414, 0.6448, 0.2211], ["H", 0.971, 0.1351, 0.2137], ["H", 0.1059, 0.3898, 0.22], ["H", 0.4708, 0.7374, 0.2379], ["H", 0.8501, 0.6337, 0.876], ["H", 0.036, 0.3995, 0.8703], ["H", 0.1883, 0.6006, 0.9237], ["H", 0.4844, 0.7705, 0.8946]]}, "definitions": "The barrier for holes is the channel's valence edge less the insulator's, and that for electrons is the insulator's conduction edge less the channel's. By our own rule, the glass's valence edge passes over one filled level for every 20 anions, which in oxides usually puts it 0.2 to 0.7 eV under the highest, and with nitrogen can put it further. Its conduction edge passes over up to as many empty levels that are spread over fewer than ten atoms.", "run_times": ["r²SCAN and HSE06 on the channel in our DFT code, 2 runs (3 to 12 atoms): 22 to 28 s each on 16 vCPUs (AMD EPYC, Intel Xeon).", "melt, quench and vibrations of the glass with PET-MAD, 6 runs (123 atoms): 2,243 to 3,190 s each on 4 vCPUs (AMD EPYC).", "r²SCAN relaxation of the glass in our DFT code, 6 runs (123 atoms): 158 to 555 s each on 16 vCPUs (AMD EPYC).", "levels of the glass in our DFT code, once with HSE06 and twice with dielectric-dependent PBE0, 6 runs (123 atoms): 142 to 450 s each on 16 vCPUs (AMD EPYC, Intel Xeon).", "melt and quench of the film with PET-MAD, 16 runs (152 atoms): 901 to 2,633 s each on 4 vCPUs (AMD EPYC, Intel Xeon).", "relaxation of the sheet on the film with PET-MAD and D3, 16 runs (188 atoms): 543 to 1,011 s each on 4 vCPUs (AMD EPYC).", "r²SCAN+rVV10 relaxation of the stack in our DFT code, 16 runs (188 atoms): 51 to 199 s each on 16 vCPUs (AMD EPYC, Intel Xeon)."]}